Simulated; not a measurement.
{"formula": "LiFeF3", "space_group": "P2_1/m", "property": "band gap", "method": {"name": "HSE06, without phonons or spin–orbit coupling", "program": "dft", "known_error": "In our tests on 44 magnetic insulators of 3d metals, HSE06 missed the measured gap, mostly an edge of absorption, by 0.7 eV on average, and was usually too wide."}, "notes": ["Excitations within a partly filled d shell can absorb light far below this gap.", "Coordinates of k are in the reciprocal axes of the conventional cell.", "The remaining notes are on the crystal's structure and ground state.", "r²SCAN+U can choose the wrong magnetic order, or give one to a crystal that really has none."], "structure": {"cell": {"a": 3.168, "b": 7.307, "c": 4.835, "beta": 90.69}, "sites": [["Li", "2e", 0.4968, 0.25, 0.5318], ["Fe", "2a", 0, 0, 0], ["F", "2e", 1.0028, 0.25, 0.7599], ["F", "4f", 0.4836, 0.0694, 0.248]], "relaxed_in": "r²SCAN+U (U = 2.5 eV on Fe)", "starting_structure": "a calculated one from the Materials Project"}, "values": {"band_gap_eV": 3.74, "gap_type": "direct", "valence_top_at": "Γ", "conduction_bottom_at": "Γ", "least_direct_gap_eV": 3.74, "sizes_of_the_largest_moments_within_atomic_spheres_μB": {"Fe": 3.46}}, "ground_state": {"method": "r²SCAN+U", "program": "dft", "energy_above_hull_meV_per_atom": 44, "band_gap_eV": 3.02, "magnetic_order": "antiferromagnetic"}, "notes_on_the_results": {"notes": ["The valence bands are as high at the zone-boundary point k = (0, 0, 0.5), to within 0.01 eV.", "The remaining notes are on the crystal's structure and ground state.", "Another structure of this formula, one from the Materials Project in space group Cmc2_1, lies 20 meV per atom below the crystal."]}, "run_times": {"this_property": ["HSE06 single point with band energies (10 atoms, 48 k-points, bands at 5 k-points, spin-polarised): 30 s on 16 vCPUs (Intel Xeon)."]}}